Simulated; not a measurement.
{"formula": "SrRhZn3", "space_group": "C2/m", "property": "relaxed structure and formation energy", "method": {"name": "r²SCAN", "program": "dft", "known_error": "On alloys and other crystals with few anions or none in our tests, it missed measured formation enthalpies by 0.05 eV per atom and volumes by 1.5% on average. Its competing phases and elements may have used any of our builds. Put on one zero, their energies agreed within 0.13 meV per atom in nine of ten, but about one magnetic run in fifty ended in another state."}, "notes": ["A learned potential took the relaxation's first steps, and DFT finished it. No distortion of lower symmetry was looked for, except any that an order of spins or orbitals brings, so the crystal may be unstable against one.", "The hull is built from a list of measured and predicted phases of these elements, in the same method. Most of those were relaxed by a learned potential and then loosely by DFT, which in a few left the potential's cell as it was.", "In our tests the cohesive energies of 22 transition metals missed by 0.4 eV per atom on average, and a compound carries its elements' errors in proportion.", "The states at the Fermi level are averaged over about 0.1 eV.", "A label such as Zn1 counts that element's sites, in the structure's order.", "The formation energy is relative to fcc Sr (ferromagnetic in r²SCAN, unlike the real metal; the moments lower that metal by about 8 meV per Sr atom), fcc Rh and hcp Zn."], "structure": {"cell": {"a": 10.996, "b": 4.334, "c": 9.187, "beta": 110.47}, "sites": [["Sr", "4i", 0.3512, 0, 0.2229], ["Rh", "4i", 0.0995, 0, 0.3004], ["Zn", "2a", 0, 0, 0], ["Zn", "2c", 0, 0, 0.5], ["Zn", "4i", 0.2968, 0, 0.5664], ["Zn", "4i", 0.403, 0, 0.8616]], "relaxed_in": "r²SCAN", "before_relaxation": {"source": "a calculated one from the Open Quantum Materials Database", "space_group": "C2/m", "cell": {"a": 10.96, "b": 4.364, "c": 9.327, "beta": 110.35}, "sites": [["Sr", "4i", 0.3534, 0, 0.219], ["Rh", "4i", 0.0993, 0, 0.2981], ["Zn", "2a", 0, 0, 0], ["Zn", "2c", 0, 0, 0.5], ["Zn", "4i", 0.3013, 0, 0.5634], ["Zn", "4i", 0.396, 0, 0.8618]]}}, "values": {"formation_energy_eV_per_atom": -0.374, "energy_above_hull_meV_per_atom": 7, "cohesive_energy_eV_per_atom": 2.7, "band_gap_eV": 0.0, "states_at_fermi_level_per_eV_per_atom": 0.42, "unenhanced_sommerfeld_coefficient_mJ_per_K2_per_mol_of_atoms": 1.0, "density_g_per_cm3": 6.26, "volume_Å3_per_atom": 20.51, "magnetic_order": "none", "dimensions_of_bonding": 3, "is_polar": false, "nearest_neighbours_Å": {"Rh–Zn": 2.44, "Zn–Zn": 2.52, "Sr–Zn": 3.06}, "neighbours": {"Sr": "13 Zn at 3.06 to 3.73 Å and 3 Rh (1 at 3.09 and 2 at 3.36 Å)", "Rh": "7 Zn at 2.44 to 2.64 Å and 3 Sr (1 at 3.09 and 2 at 3.36 Å)", "Zn1": "4 Zn at 2.55 Å, 2 Rh at 2.59 Å and 6 Sr (2 at 3.68 and 4 at 3.73 Å) [distorted icosahedron]", "Zn2": "2 Rh at 2.44 Å (180° apart), 6 Zn (2 at 3.10 and 4 at 3.32 Å) and 4 Sr at 3.31 Å", "Zn3": "6 Zn (3 at 2.52 to 2.55 and 3 at 3.10 to 3.32 Å), 3 Rh (2 at 2.55 and 1 at 2.64 Å) and 4 Sr (1 at 3.41, 2 at 3.65 and 1 at 3.67 Å)", "Zn4": "4 Zn (3 at 2.55 and 1 at 2.69 Å), 2 Rh at 2.62 Å and 4 Sr (1 at 3.06, 2 at 3.41 and 1 at 3.56 Å)"}, "lowest_mixture_of_other_formulas": [{"formula": "SrRhZn2", "space_group": "Pnma", "share_of_atoms": 0.654, "formation_energy_eV_per_atom": -0.416, "structure_is_from": "Alexandria"}, {"formula": "SrZn5", "space_group": "Pnma", "share_of_atoms": 0.218, "formation_energy_eV_per_atom": -0.26, "structure_is_from": "the Materials Project"}, {"formula": "Rh2Zn5", "space_group": "Pbam", "share_of_atoms": 0.127, "formation_energy_eV_per_atom": -0.411, "structure_is_by_analogy": true}], "energy_above_that_mixture_meV_per_atom": 7}, "notes_on_the_results": {"notes": ["Another structure of this formula, one from OQMD in space group P4/nmm, lies 3 meV per atom below the crystal, which counts as a tie, and has nearly the same volume.", "No lower state came from starting with parallel or opposed spins."]}, "run_times": {"relaxation_and_ground_state": ["The learned potential PET-MAD, first guess at the structure, which DFT may not use (10 atoms): 14 s on 4 vCPUs (AMD EPYC).", "r²SCAN single point, 3 runs (10 atoms): from 15 s (180 k-points, light settings) to 26 s (48 k-points, spin-polarised) on 4 vCPUs (Intel Xeon), summing to 58 s.", "r²SCAN single point, 9 runs: from 9 s (10 atoms, 180 k-points, spin-polarised, light settings) to 22 s (20 atoms, 96 k-points, spin-polarised, light settings) on 16 vCPUs, summing to 2.0 min.", "r²SCAN relaxation (10 atoms, 240 k-points, 6 steps): 19 s on 16 vCPUs (Intel Xeon).", "r²SCAN single point with band energies (10 atoms, 240 k-points, bands at 315 k-points): 19 s on 16 vCPUs (AMD EPYC).", "Together these used 46 vCPU-minutes."]}}